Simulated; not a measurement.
{"material": "amorphous Hf₀.₆Si₀.₄O₂ on GaN", "family": "amorphous insulators on GaN and silicon carbide", "design": {"channel": "GaN", "host": "Hf", "guest": "Si", "share": 0.4, "nitrogen": 0}, "what": "one periodic stack of amorphous Hf₀.₆Si₀.₄O₂ and GaN(0001), with two interfaces", "formula": "Ga120Hf22H18N120O83Si15", "method": "Quenched from the melt with the learned potential PET-MAD, and partly relaxed in r²SCAN with the channel's inner planes held. The barriers use this stack's line-up, HSE06 edges for the channel, and dielectric-dependent PBE0 edges for the vibrating glass. The channel is two mirrored halves, whose backs are capped with hydrogen and face each other across a gap.", "check_against_measurements": {"summary": "Barriers for holes were compared with 18 photoemission values from three groups, mostly of simple oxides on GaN. A change of insulator within one group's values was 0.63 eV off, against 1.03 eV for predicting no change, but among the metal oxides alone it was hardly better than predicting no change. Barriers for electrons failed the same check (1.6 eV off, no better than no change), and oxynitrides, the interface's own dipole and the other properties are unchecked.", "properties": {"barrier for holes": {"bar": "missed, with an error in a change of 0.63 eV, where 0.5 was allowed and predicting no change gives 1.03", "least_change_taken_as_resolved": "0.65 eV"}}, "failed": {"barrier for electrons": "an error in a change of 1.63 eV, against a bar of 0.50 and 1.60 for predicting no change"}}, "known_limit": "Against 12 measured cases on GaN and SiC, ten of this method's conduction edges were within about 0.8 eV, as often high as low. MgO's was about 3 eV too low, and that of an oxide of Al and Ti 1.5 eV too high. So a change in the barrier for electrons between insulators was no better than predicting none.", "caveats": ["By our own rule, a cell is partly crystallised if its cations' strongest Bragg peak is over half a perfect crystal's. Glassy ones have 0.15 to 0.4 of it, and some lie between.", "The hybrid's gaps of these glasses can miss those of real films by about 2 eV either way. Silica's is 9.9 eV against a measured 8.9 (Afanas'ev and Stesmans, 2000), and MgO's barriers on GaN are 2.3 eV for holes and 0.1 for electrons, against a measured 1.2 and 2.8 (Supardan and colleagues, 2019)."], "against_photoemission": "This very pair wasn't compared. In the check's HfO₂ on GaN, the barrier for holes is 0.31 eV above the median of 2 series of measurements (whose values span 1.3 eV). This design may miss by another amount.", "quench_ps": 13.8, "partly_crystallised": false, "strongest_bragg_peak_of_the_cations": 0.175, "barriers_ev": {"electrons": 3.592, "holes": 0.631}, "r2scan_gap_at_one_k_point_ev": 1.356, "largest_force_left_ev_angstrom": 0.085, "structure_from_learned_potential": {"lattice_angstrom": [[9.567, 5.524, 0.0], [-9.567, 5.524, 0.0], [0.0, 0.0, 47.047]], "sites_fractional": [["Ga", 0.9971, 0.4942, 0.5961], ["Ga", 0.1598, 0.8257, 0.596], ["Ga", 0.9996, 0.9978, 0.5972], ["Ga", 0.174, 0.3379, 0.5983], ["Ga", 0.3361, 0.6665, 0.5943], ["Ga", 0.3301, 0.1586, 0.5962], ["Ga", 0.5031, 0.4981, 0.5936], ["Ga", 0.666, 0.8303, 0.5966], ["Ga", 0.501, 0.9937, 0.5964], ["Ga", 0.6628, 0.323, 0.5956], ["Ga", 0.8276, 0.6608, 0.5944], ["Ga", 0.8399, 0.169, 0.5978], ["N", 0.1653, 0.6632, 0.5834], ["N", 0.3312, 0.9927, 0.5832], ["N", 0.1677, 0.1674, 0.5841], ["N", 0.3357, 0.4993, 0.5815], ["N", 0.5024, 0.8316, 0.5819], ["N", 0.4963, 0.3265, 0.5828], ["N", 0.6665, 0.6666, 0.5814], ["N", 0.8339, 0.9983, 0.5842], ["N", 0.669, 0.1594, 0.5826], ["N", 0.8288, 0.4927, 0.5826], ["N", 0.9961, 0.8293, 0.5823], ["N", 0.0071, 0.3345, 0.5829], ["Ga", 0.1663, 0.6662, 0.5412], ["Ga", 0.3333, 0.9989, 0.5413], ["Ga", 0.1668, 0.1675, 0.5418], ["Ga", 0.3327, 0.4992, 0.5407], ["Ga", 0.5008, 0.8335, 0.5408], ["Ga", 0.4994, 0.3321, 0.5409], ["Ga", 0.6667, 0.6674, 0.5404], ["Ga", 0.8335, 0.0001, 0.5419], ["Ga", 0.6675, 0.1652, 0.5413], ["Ga", 0.8327, 0.4988, 0.541], ["Ga", 0.9996, 0.8334, 0.541], ["Ga", 0.0014, 0.3333, 0.5415], ["N", 0.0, 0.5, 0.5276], ["N", 0.1667, 0.8333, 0.5276], ["N", 0.0, 0.0, 0.5276], ["N", 0.1667, 0.3333, 0.5276], ["N", 0.3333, 0.6667, 0.5276], ["N", 0.3333, 0.1667, 0.5276], ["N", 0.5, 0.5, 0.5276], ["N", 0.6667, 0.8333, 0.5276], ["N", 0.5, 0.0, 0.5276], ["N", 0.6667, 0.3333, 0.5276], ["N", 0.8333, 0.6667, 0.5276], ["N", 0.8333, 0.1667, 0.5276], ["Ga", 0.0, 0.5, 0.486], ["Ga", 0.1667, 0.8333, 0.486], ["Ga", 0.0, 0.0, 0.486], ["Ga", 0.1667, 0.3333, 0.486], ["Ga", 0.3333, 0.6667, 0.486], ["Ga", 0.3333, 0.1667, 0.486], ["Ga", 0.5, 0.5, 0.486], ["Ga", 0.6667, 0.8333, 0.486], ["Ga", 0.5, 0.0, 0.486], ["Ga", 0.6667, 0.3333, 0.486], ["Ga", 0.8333, 0.6667, 0.486], ["Ga", 0.8333, 0.1667, 0.486], ["N", 0.1667, 0.6667, 0.4724], ["N", 0.3333, 1.0, 0.4724], ["N", 0.1667, 0.1667, 0.4724], ["N", 0.3333, 0.5, 0.4724], ["N", 0.5, 0.8333, 0.4724], ["N", 0.5, 0.3333, 0.4724], ["N", 0.6667, 0.6667, 0.4724], ["N", 0.8333, 1.0, 0.4724], ["N", 0.6667, 0.1667, 0.4724], ["N", 0.8333, 0.5, 0.4724], ["N", 0.0, 0.8333, 0.4724], ["N", 1.0, 0.3333, 0.4724], ["Ga", 0.1667, 0.6667, 0.4308], ["Ga", 0.3333, 1.0, 0.4308], ["Ga", 0.1667, 0.1667, 0.4308], ["Ga", 0.3333, 0.5, 0.4308], ["Ga", 0.5, 0.8333, 0.4308], ["Ga", 0.5, 0.3333, 0.4308], ["Ga", 0.6667, 0.6667, 0.4308], ["Ga", 0.8333, 1.0, 0.4308], ["Ga", 0.6667, 0.1667, 0.4308], ["Ga", 0.8333, 0.5, 0.4308], ["Ga", 0.0, 0.8333, 0.4308], ["Ga", 1.0, 0.3333, 0.4308], ["N", 0.0, 0.5, 0.4172], ["N", 0.1667, 0.8333, 0.4172], ["N", 0.0, 0.0, 0.4172], ["N", 0.1667, 0.3333, 0.4172], ["N", 0.3333, 0.6667, 0.4172], ["N", 0.3333, 0.1667, 0.4172], ["N", 0.5, 0.5, 0.4172], ["N", 0.6667, 0.8333, 0.4172], ["N", 0.5, 0.0, 0.4172], ["N", 0.6667, 0.3333, 0.4172], ["N", 0.8333, 0.6667, 0.4172], ["N", 0.8333, 0.1667, 0.4172], ["Ga", 0.0, 0.5, 0.3756], ["Ga", 0.1667, 0.8333, 0.3756], ["Ga", 0.0, 0.0, 0.3756], ["Ga", 0.1667, 0.3333, 0.3756], ["Ga", 0.3333, 0.6667, 0.3756], ["Ga", 0.3333, 0.1667, 0.3756], ["Ga", 0.5, 0.5, 0.3756], ["Ga", 0.6667, 0.8333, 0.3756], ["Ga", 0.5, 0.0, 0.3756], ["Ga", 0.6667, 0.3333, 0.3756], ["Ga", 0.8333, 0.6667, 0.3756], ["Ga", 0.8333, 0.1667, 0.3756], ["N", 0.1667, 0.6667, 0.362], ["N", 0.3333, 1.0, 0.362], ["N", 0.1667, 0.1667, 0.362], ["N", 0.3333, 0.5, 0.362], ["N", 0.5, 0.8333, 0.362], ["N", 0.5, 0.3333, 0.362], ["N", 0.6667, 0.6667, 0.362], ["N", 0.8333, 1.0, 0.362], ["N", 0.6667, 0.1667, 0.362], ["N", 0.8333, 0.5, 0.362], ["N", 0.0, 0.8333, 0.362], ["N", 1.0, 0.3333, 0.362], ["H", 0.3333, 1.0, 0.3403], ["H", 0.1667, 0.1667, 0.3403], ["H", 0.3333, 0.5, 0.3403], ["H", 0.5, 0.8333, 0.3403], ["H", 0.6667, 0.6667, 0.3403], ["H", 0.6667, 0.1667, 0.3403], ["H", 0.8333, 0.5, 0.3403], ["H", 0.0, 0.8333, 0.3403], ["H", 1.0, 0.3333, 0.3403], ["Ga", 0.9975, 0.4959, 0.9979], ["Ga", 0.1641, 0.8357, 0.0002], ["Ga", 0.0006, 0.9991, 0.9983], ["Ga", 0.1668, 0.3349, 0.998], ["Ga", 0.3292, 0.661, 0.002], ["Ga", 0.3407, 0.1688, 0.0033], ["Ga", 0.4963, 0.4971, 0.0014], ["Ga", 0.6615, 0.8347, 0.0038], ["Ga", 0.4971, 0.0003, 0.0043], ["Ga", 0.6628, 0.3337, 0.9996], ["Ga", 0.8293, 0.6678, 0.9993], ["Ga", 0.8313, 0.1674, 0.9975], ["N", 0.1624, 0.6656, 0.012], ["N", 0.3293, 0.9943, 0.0162], ["N", 0.1677, 0.1662, 0.0117], ["N", 0.3311, 0.4979, 0.0146], ["N", 0.494, 0.8316, 0.0151], ["N", 0.503, 0.3362, 0.0159], ["N", 0.6645, 0.6685, 0.0141], ["N", 0.8338, 0.0021, 0.0125], ["N", 0.6649, 0.1667, 0.0132], ["N", 0.8344, 0.503, 0.0126], ["N", 0.9966, 0.832, 0.013], ["N", 0.9977, 0.331, 0.0129], ["Ga", 0.1652, 0.6662, 0.0547], ["Ga", 0.3323, 0.9988, 0.0567], ["Ga", 0.1664, 0.167, 0.0545], ["Ga", 0.3329, 0.4989, 0.0556], ["Ga", 0.4988, 0.8326, 0.0565], ["Ga", 0.5013, 0.3341, 0.0563], ["Ga", 0.6667, 0.6661, 0.0555], ["Ga", 0.8347, 0.0018, 0.0548], ["Ga", 0.6678, 0.168, 0.0552], ["Ga", 0.8341, 0.5008, 0.0545], ["Ga", 0.9993, 0.8331, 0.0549], ["Ga", 0.9999, 0.3332, 0.0543], ["N", 0.0, 0.5, 0.0688], ["N", 0.1667, 0.8333, 0.0688], ["N", 0.0, 0.0, 0.0688], ["N", 0.1667, 0.3333, 0.0688], ["N", 0.3333, 0.6667, 0.0688], ["N", 0.3333, 0.1667, 0.0688], ["N", 0.5, 0.5, 0.0688], ["N", 0.6667, 0.8333, 0.0688], ["N", 0.5, 0.0, 0.0688], ["N", 0.6667, 0.3333, 0.0688], ["N", 0.8333, 0.6667, 0.0688], ["N", 0.8333, 0.1667, 0.0688], ["Ga", 0.0, 0.5, 0.1104], ["Ga", 0.1667, 0.8333, 0.1104], ["Ga", 0.0, 0.0, 0.1104], ["Ga", 0.1667, 0.3333, 0.1104], ["Ga", 0.3333, 0.6667, 0.1104], ["Ga", 0.3333, 0.1667, 0.1104], ["Ga", 0.5, 0.5, 0.1104], ["Ga", 0.6667, 0.8333, 0.1104], ["Ga", 0.5, 0.0, 0.1104], ["Ga", 0.6667, 0.3333, 0.1104], ["Ga", 0.8333, 0.6667, 0.1104], ["Ga", 0.8333, 0.1667, 0.1104], ["N", 0.1667, 0.6667, 0.124], ["N", 0.3333, 1.0, 0.124], ["N", 0.1667, 0.1667, 0.124], ["N", 0.3333, 0.5, 0.124], ["N", 0.5, 0.8333, 0.124], ["N", 0.5, 0.3333, 0.124], ["N", 0.6667, 0.6667, 0.124], ["N", 0.8333, 1.0, 0.124], ["N", 0.6667, 0.1667, 0.124], ["N", 0.8333, 0.5, 0.124], ["N", 0.0, 0.8333, 0.124], ["N", 1.0, 0.3333, 0.124], ["Ga", 0.1667, 0.6667, 0.1656], ["Ga", 0.3333, 1.0, 0.1656], ["Ga", 0.1667, 0.1667, 0.1656], ["Ga", 0.3333, 0.5, 0.1656], ["Ga", 0.5, 0.8333, 0.1656], ["Ga", 0.5, 0.3333, 0.1656], ["Ga", 0.6667, 0.6667, 0.1656], ["Ga", 0.8333, 1.0, 0.1656], ["Ga", 0.6667, 0.1667, 0.1656], ["Ga", 0.8333, 0.5, 0.1656], ["Ga", 0.0, 0.8333, 0.1656], ["Ga", 1.0, 0.3333, 0.1656], ["N", 0.0, 0.5, 0.1792], ["N", 0.1667, 0.8333, 0.1792], ["N", 0.0, 0.0, 0.1792], ["N", 0.1667, 0.3333, 0.1792], ["N", 0.3333, 0.6667, 0.1792], ["N", 0.3333, 0.1667, 0.1792], ["N", 0.5, 0.5, 0.1792], ["N", 0.6667, 0.8333, 0.1792], ["N", 0.5, 0.0, 0.1792], ["N", 0.6667, 0.3333, 0.1792], ["N", 0.8333, 0.6667, 0.1792], ["N", 0.8333, 0.1667, 0.1792], ["Ga", 0.0, 0.5, 0.2208], ["Ga", 0.1667, 0.8333, 0.2208], ["Ga", 0.0, 0.0, 0.2208], ["Ga", 0.1667, 0.3333, 0.2208], ["Ga", 0.3333, 0.6667, 0.2208], ["Ga", 0.3333, 0.1667, 0.2208], ["Ga", 0.5, 0.5, 0.2208], ["Ga", 0.6667, 0.8333, 0.2208], ["Ga", 0.5, 0.0, 0.2208], ["Ga", 0.6667, 0.3333, 0.2208], ["Ga", 0.8333, 0.6667, 0.2208], ["Ga", 0.8333, 0.1667, 0.2208], ["N", 0.1667, 0.6667, 0.2344], ["N", 0.3333, 1.0, 0.2344], ["N", 0.1667, 0.1667, 0.2344], ["N", 0.3333, 0.5, 0.2344], ["N", 0.5, 0.8333, 0.2344], ["N", 0.5, 0.3333, 0.2344], ["N", 0.6667, 0.6667, 0.2344], ["N", 0.8333, 1.0, 0.2344], ["N", 0.6667, 0.1667, 0.2344], ["N", 0.8333, 0.5, 0.2344], ["N", 0.0, 0.8333, 0.2344], ["N", 1.0, 0.3333, 0.2344], ["H", 0.3333, 1.0, 0.2561], ["H", 0.1667, 0.1667, 0.2561], ["H", 0.3333, 0.5, 0.2561], ["H", 0.5, 0.8333, 0.2561], ["H", 0.6667, 0.6667, 0.2561], ["H", 0.6667, 0.1667, 0.2561], ["H", 0.8333, 0.5, 0.2561], ["H", 0.0, 0.8333, 0.2561], ["H", 1.0, 0.3333, 0.2561], ["O", 0.6768, 0.2357, 0.7225], ["Hf", 0.487, 0.132, 0.6582], ["O", 0.8478, 0.1824, 0.6954], ["Hf", 0.4698, 0.7065, 0.8246], ["O", 0.668, 0.8252, 0.6925], ["O", 0.8695, 0.765, 0.7434], ["O", 0.8709, 0.1508, 0.8147], ["O", 0.4021, 0.2871, 0.8082], ["O", 0.1598, 0.3376, 0.745], ["O", 0.4206, 0.1572, 0.9697], ["O", 0.114, 0.8141, 0.6362], ["O", 0.0064, 0.3793, 0.9065], ["O", 0.3863, 0.9341, 0.8787], ["O", 0.8059, 0.6852, 0.9592], ["Hf", 0.7224, 0.0475, 0.7867], ["O", 0.5316, 0.4017, 0.9046], ["O", 0.209, 0.6748, 0.9141], ["Si", 0.1468, 0.9717, 0.649], ["O", 0.7979, 0.641, 0.6337], ["Hf", 0.9406, 0.3361, 0.6669], ["O", 0.3571, 0.5181, 0.9058], ["O", 0.0326, 0.8362, 0.7878], ["O", 0.2718, 0.8452, 0.7964], ["O", 0.7864, 0.4624, 0.9105], ["O", 0.6014, 0.1716, 0.9033], ["Si", 0.4979, 0.4323, 0.8265], ["Hf", 0.7741, 0.8808, 0.7328], ["O", 0.8151, 0.4243, 0.6797], ["O", 0.8534, 0.7208, 0.6841], ["Si", 0.189, 0.635, 0.6991], ["O", 0.6571, 0.8183, 0.6367], ["O", 0.6758, 0.0048, 0.7365], ["Hf", 0.0921, 0.9938, 0.9191], ["O", 0.3362, 0.0527, 0.9206], ["O", 0.3014, 0.6047, 0.7963], ["O", 0.5627, 0.5847, 0.8107], ["Si", 0.3707, 0.5263, 0.6457], ["O", 0.1795, 0.181, 0.9029], ["O", 0.0505, 0.3097, 0.855], ["Hf", 0.8367, 0.3374, 0.9361], ["O", 0.8978, 0.9287, 0.9072], ["O", 0.5369, 0.2891, 0.6856], ["O", 0.7031, 0.3713, 0.9613], ["O", 0.2137, 0.1177, 0.7722], ["O", 0.3052, 0.096, 0.6366], ["O", 0.5735, 0.0343, 0.6856], ["Si", 0.9837, 0.3931, 0.8713], ["Hf", 0.7684, 0.3824, 0.7623], ["Hf", 0.6614, 0.3475, 0.8774], ["O", 0.2259, 0.6234, 0.7311], ["O", 0.9402, 0.3948, 0.7502], ["Hf", 0.5032, 0.8317, 0.6661], ["O", 0.0739, 0.6351, 0.7763], ["O", 0.9911, 0.0032, 0.7176], ["O", 0.6809, 0.1983, 0.7813], ["O", 0.4585, 0.9479, 0.9587], ["O", 0.0905, 0.7773, 0.8395], ["O", 0.1227, 0.4856, 0.6824], ["Hf", 0.0286, 0.8374, 0.7139], ["O", 0.8872, 0.0414, 0.7648], ["Si", 0.6814, 0.3639, 0.7031], ["O", 0.3251, 0.7635, 0.6842], ["Si", 0.3513, 0.013, 0.9528], ["Si", 0.5066, 0.6689, 0.8982], ["O", 0.4823, 0.9617, 0.6359], ["Si", 0.2366, 0.1751, 0.8045], ["O", 0.9786, 0.5002, 0.6352], ["O", 0.0641, 0.5545, 0.8614], ["O", 0.5081, 0.4769, 0.964], ["O", 0.2281, 0.385, 0.637], ["O", 0.8764, 0.8217, 0.8238], ["O", 0.7722, 0.5285, 0.7869], ["Si", 0.1537, 0.8058, 0.7732], ["Hf", 0.7883, 0.8414, 0.9398], ["O", 0.6377, 0.6705, 0.9167], ["Si", 0.0232, 0.2805, 0.8207], ["Hf", 0.1844, 0.5027, 0.9316], ["Hf", 0.1606, 0.6447, 0.818], ["O", 0.1648, 0.9671, 0.6822], ["O", 0.1738, 0.8645, 0.7412], ["Hf", 0.1966, 0.7629, 0.8785], ["O", 0.0435, 0.4242, 0.8064], ["O", 0.8108, 0.1778, 0.9592], ["Hf", 0.349, 0.3306, 0.8859], ["O", 0.1601, 0.0413, 0.8264], ["O", 0.6724, 0.7807, 0.7666], ["O", 0.0295, 0.9994, 0.6356], ["O", 0.3158, 0.7189, 0.8462], ["O", 0.6218, 0.4272, 0.8436], ["O", 0.4259, 0.1955, 0.8726], ["O", 0.4578, 0.6044, 0.675], ["Si", 0.4398, 0.0816, 0.8925], ["O", 0.1933, 0.9003, 0.9621], ["O", 0.8196, 0.3228, 0.8653], ["Si", 0.4792, 0.8138, 0.9486], ["Hf", 0.9429, 0.6303, 0.6591], ["O", 0.1803, 0.3714, 0.9606], ["Hf", 0.674, 0.6861, 0.6628], ["Si", 0.6965, 0.1078, 0.7106], ["O", 0.5071, 0.5169, 0.6331], ["Hf", 0.7893, 0.7118, 0.787], ["O", 0.5889, 0.8936, 0.8108], ["O", 0.5027, 0.799, 0.9156], ["O", 0.7067, 0.4672, 0.7285], ["Si", 0.0427, 0.8746, 0.8224], ["O", 0.8833, 0.2089, 0.635], ["O", 0.1417, 0.2519, 0.8064], ["Hf", 0.6522, 0.5019, 0.9377], ["O", 0.0654, 0.6803, 0.6949], ["O", 0.3651, 0.6639, 0.6332], ["O", 0.3759, 0.4192, 0.8488], ["O", 0.5379, 0.7, 0.8657], ["Hf", 0.1391, 0.4898, 0.7626], ["O", 0.3508, 0.6716, 0.9618], ["O", 0.9789, 0.975, 0.9591], ["O", 0.0034, 0.4827, 0.9579], ["Hf", 0.0781, 0.1411, 0.7498], ["O", 0.0996, 0.8556, 0.8962], ["O", 0.613, 0.2607, 0.6321], ["O", 0.6307, 0.8502, 0.9635]]}, "structure_after_r2scan": {"lattice_angstrom": [[9.567, 5.524, 0.0], [-9.567, 5.524, 0.0], [0.0, 0.0, 47.047]], "sites_fractional": [["Ga", 0.9977, 0.4944, 0.5962], ["Ga", 0.1608, 0.8265, 0.5961], ["Ga", 0.0001, 0.9979, 0.5972], ["Ga", 0.1744, 0.338, 0.5984], ["Ga", 0.3365, 0.6665, 0.5946], ["Ga", 0.3304, 0.1589, 0.5965], ["Ga", 0.5033, 0.4983, 0.5939], ["Ga", 0.6663, 0.8303, 0.5968], ["Ga", 0.5012, 0.9941, 0.5966], ["Ga", 0.6636, 0.3234, 0.5957], ["Ga", 0.8284, 0.6614, 0.5946], ["Ga", 0.84, 0.1688, 0.598], ["N", 0.166, 0.6637, 0.5834], ["N", 0.3315, 0.9932, 0.5831], ["N", 0.1682, 0.1676, 0.584], ["N", 0.3362, 0.4996, 0.5815], ["N", 0.5027, 0.8318, 0.5819], ["N", 0.4966, 0.3266, 0.5829], ["N", 0.6667, 0.6665, 0.5814], ["N", 0.8345, 0.9984, 0.5841], ["N", 0.6694, 0.1596, 0.5826], ["N", 0.8295, 0.4933, 0.5826], ["N", 0.997, 0.8296, 0.5822], ["N", 0.0075, 0.3345, 0.5829], ["Ga", 0.1664, 0.6663, 0.5414], ["Ga", 0.3334, 0.999, 0.5414], ["Ga", 0.1669, 0.1676, 0.5419], ["Ga", 0.3329, 0.4993, 0.5408], ["Ga", 0.501, 0.8337, 0.5409], ["Ga", 0.4993, 0.3321, 0.5412], ["Ga", 0.6668, 0.6675, 0.5406], ["Ga", 0.8335, 0.0001, 0.5421], ["Ga", 0.6675, 0.1653, 0.5414], ["Ga", 0.8327, 0.4989, 0.5411], ["Ga", 0.9996, 0.8333, 0.5411], ["Ga", 0.0014, 0.3334, 0.5416], ["N", 0.0, 0.5, 0.5276], ["N", 0.1667, 0.8333, 0.5276], ["N", 0.0, 0.0, 0.5276], ["N", 0.1667, 0.3333, 0.5276], ["N", 0.3333, 0.6667, 0.5276], ["N", 0.3333, 0.1667, 0.5276], ["N", 0.5, 0.5, 0.5276], ["N", 0.6667, 0.8333, 0.5276], ["N", 0.5, 0.0, 0.5276], ["N", 0.6667, 0.3333, 0.5276], ["N", 0.8333, 0.6667, 0.5276], ["N", 0.8333, 0.1667, 0.5276], ["Ga", 0.0, 0.5, 0.486], ["Ga", 0.1667, 0.8333, 0.486], ["Ga", 0.0, 0.0, 0.486], ["Ga", 0.1667, 0.3333, 0.486], ["Ga", 0.3333, 0.6667, 0.486], ["Ga", 0.3333, 0.1667, 0.486], ["Ga", 0.5, 0.5, 0.486], ["Ga", 0.6667, 0.8333, 0.486], ["Ga", 0.5, 0.0, 0.486], ["Ga", 0.6667, 0.3333, 0.486], ["Ga", 0.8333, 0.6667, 0.486], ["Ga", 0.8333, 0.1667, 0.486], ["N", 0.1667, 0.6667, 0.4724], ["N", 0.3333, 1.0, 0.4724], ["N", 0.1667, 0.1667, 0.4724], ["N", 0.3333, 0.5, 0.4724], ["N", 0.5, 0.8333, 0.4724], ["N", 0.5, 0.3333, 0.4724], ["N", 0.6667, 0.6667, 0.4724], ["N", 0.8333, 1.0, 0.4724], ["N", 0.6667, 0.1667, 0.4724], ["N", 0.8333, 0.5, 0.4724], ["N", 0.0, 0.8333, 0.4724], ["N", 1.0, 0.3333, 0.4724], ["Ga", 0.1667, 0.6667, 0.4308], ["Ga", 0.3333, 1.0, 0.4308], ["Ga", 0.1667, 0.1667, 0.4308], ["Ga", 0.3333, 0.5, 0.4308], ["Ga", 0.5, 0.8333, 0.4308], ["Ga", 0.5, 0.3333, 0.4308], ["Ga", 0.6667, 0.6667, 0.4308], ["Ga", 0.8333, 1.0, 0.4308], ["Ga", 0.6667, 0.1667, 0.4308], ["Ga", 0.8333, 0.5, 0.4308], ["Ga", 0.0, 0.8333, 0.4308], ["Ga", 1.0, 0.3333, 0.4308], ["N", 0.0, 0.5, 0.4172], ["N", 0.1667, 0.8333, 0.4172], ["N", 0.0, 0.0, 0.4172], ["N", 0.1667, 0.3333, 0.4172], ["N", 0.3333, 0.6667, 0.4172], ["N", 0.3333, 0.1667, 0.4172], ["N", 0.5, 0.5, 0.4172], ["N", 0.6667, 0.8333, 0.4172], ["N", 0.5, 0.0, 0.4172], ["N", 0.6667, 0.3333, 0.4172], ["N", 0.8333, 0.6667, 0.4172], ["N", 0.8333, 0.1667, 0.4172], ["Ga", 0.0, 0.5, 0.3756], ["Ga", 0.1667, 0.8333, 0.3756], ["Ga", 0.0, 0.0, 0.3756], ["Ga", 0.1667, 0.3333, 0.3756], ["Ga", 0.3333, 0.6667, 0.3756], ["Ga", 0.3333, 0.1667, 0.3756], ["Ga", 0.5, 0.5, 0.3756], ["Ga", 0.6667, 0.8333, 0.3756], ["Ga", 0.5, 0.0, 0.3756], ["Ga", 0.6667, 0.3333, 0.3756], ["Ga", 0.8333, 0.6667, 0.3756], ["Ga", 0.8333, 0.1667, 0.3756], ["N", 0.1667, 0.6667, 0.362], ["N", 0.3333, 1.0, 0.362], ["N", 0.1667, 0.1667, 0.362], ["N", 0.3333, 0.5, 0.362], ["N", 0.5, 0.8333, 0.362], ["N", 0.5, 0.3333, 0.362], ["N", 0.6667, 0.6667, 0.362], ["N", 0.8333, 1.0, 0.362], ["N", 0.6667, 0.1667, 0.362], ["N", 0.8333, 0.5, 0.362], ["N", 0.0, 0.8333, 0.362], ["N", 1.0, 0.3333, 0.362], ["H", 0.3333, 1.0, 0.3403], ["H", 0.1667, 0.1667, 0.3403], ["H", 0.3333, 0.5, 0.3403], ["H", 0.5, 0.8333, 0.3403], ["H", 0.6667, 0.6667, 0.3403], ["H", 0.6667, 0.1667, 0.3403], ["H", 0.8333, 0.5, 0.3403], ["H", 0.0, 0.8333, 0.3403], ["H", 1.0, 0.3333, 0.3403], ["Ga", 0.9983, 0.4995, 0.9978], ["Ga", 0.1652, 0.8388, 0.0001], ["Ga", 0.0019, 0.0025, 0.9982], ["Ga", 0.1677, 0.3393, 0.9976], ["Ga", 0.3307, 0.6648, 0.0016], ["Ga", 0.3414, 0.1722, 0.0032], ["Ga", 0.4973, 0.5003, 0.0009], ["Ga", 0.6622, 0.838, 0.0034], ["Ga", 0.4976, 0.0047, 0.0038], ["Ga", 0.6632, 0.337, 0.9992], ["Ga", 0.8302, 0.6711, 0.9988], ["Ga", 0.8324, 0.1715, 0.9972], ["N", 0.1639, 0.6688, 0.0121], ["N", 0.3301, 0.9977, 0.0163], ["N", 0.1686, 0.17, 0.0117], ["N", 0.3326, 0.5019, 0.0145], ["N", 0.4952, 0.8358, 0.015], ["N", 0.504, 0.3395, 0.0158], ["N", 0.6654, 0.6719, 0.0139], ["N", 0.8347, 0.0052, 0.0124], ["N", 0.6658, 0.1703, 0.0131], ["N", 0.8351, 0.5063, 0.0126], ["N", 0.9976, 0.835, 0.013], ["N", 0.9986, 0.3345, 0.0129], ["Ga", 0.1653, 0.6665, 0.0545], ["Ga", 0.3325, 0.9992, 0.0567], ["Ga", 0.1664, 0.1676, 0.0543], ["Ga", 0.333, 0.4993, 0.0553], ["Ga", 0.4989, 0.8331, 0.0563], ["Ga", 0.5016, 0.3346, 0.0561], ["Ga", 0.6667, 0.6664, 0.0553], ["Ga", 0.8348, 0.0023, 0.0546], ["Ga", 0.6679, 0.1684, 0.055], ["Ga", 0.8342, 0.5013, 0.0542], ["Ga", 0.9992, 0.8333, 0.0547], ["Ga", 1.0, 0.3336, 0.0542], ["N", 0.0, 0.5, 0.0688], ["N", 0.1667, 0.8333, 0.0688], ["N", 0.0, 0.0, 0.0688], ["N", 0.1667, 0.3333, 0.0688], ["N", 0.3333, 0.6667, 0.0688], ["N", 0.3333, 0.1667, 0.0688], ["N", 0.5, 0.5, 0.0688], ["N", 0.6667, 0.8333, 0.0688], ["N", 0.5, 0.0, 0.0688], ["N", 0.6667, 0.3333, 0.0688], ["N", 0.8333, 0.6667, 0.0688], ["N", 0.8333, 0.1667, 0.0688], ["Ga", 0.0, 0.5, 0.1104], ["Ga", 0.1667, 0.8333, 0.1104], ["Ga", 0.0, 0.0, 0.1104], ["Ga", 0.1667, 0.3333, 0.1104], ["Ga", 0.3333, 0.6667, 0.1104], ["Ga", 0.3333, 0.1667, 0.1104], ["Ga", 0.5, 0.5, 0.1104], ["Ga", 0.6667, 0.8333, 0.1104], ["Ga", 0.5, 0.0, 0.1104], ["Ga", 0.6667, 0.3333, 0.1104], ["Ga", 0.8333, 0.6667, 0.1104], ["Ga", 0.8333, 0.1667, 0.1104], ["N", 0.1667, 0.6667, 0.124], ["N", 0.3333, 1.0, 0.124], ["N", 0.1667, 0.1667, 0.124], ["N", 0.3333, 0.5, 0.124], ["N", 0.5, 0.8333, 0.124], ["N", 0.5, 0.3333, 0.124], ["N", 0.6667, 0.6667, 0.124], ["N", 0.8333, 1.0, 0.124], ["N", 0.6667, 0.1667, 0.124], ["N", 0.8333, 0.5, 0.124], ["N", 0.0, 0.8333, 0.124], ["N", 1.0, 0.3333, 0.124], ["Ga", 0.1667, 0.6667, 0.1656], ["Ga", 0.3333, 1.0, 0.1656], ["Ga", 0.1667, 0.1667, 0.1656], ["Ga", 0.3333, 0.5, 0.1656], ["Ga", 0.5, 0.8333, 0.1656], ["Ga", 0.5, 0.3333, 0.1656], ["Ga", 0.6667, 0.6667, 0.1656], ["Ga", 0.8333, 1.0, 0.1656], ["Ga", 0.6667, 0.1667, 0.1656], ["Ga", 0.8333, 0.5, 0.1656], ["Ga", 0.0, 0.8333, 0.1656], ["Ga", 1.0, 0.3333, 0.1656], ["N", 0.0, 0.5, 0.1792], ["N", 0.1667, 0.8333, 0.1792], ["N", 0.0, 0.0, 0.1792], ["N", 0.1667, 0.3333, 0.1792], ["N", 0.3333, 0.6667, 0.1792], ["N", 0.3333, 0.1667, 0.1792], ["N", 0.5, 0.5, 0.1792], ["N", 0.6667, 0.8333, 0.1792], ["N", 0.5, 0.0, 0.1792], ["N", 0.6667, 0.3333, 0.1792], ["N", 0.8333, 0.6667, 0.1792], ["N", 0.8333, 0.1667, 0.1792], ["Ga", 0.0, 0.5, 0.2208], ["Ga", 0.1667, 0.8333, 0.2208], ["Ga", 0.0, 0.0, 0.2208], ["Ga", 0.1667, 0.3333, 0.2208], ["Ga", 0.3333, 0.6667, 0.2208], ["Ga", 0.3333, 0.1667, 0.2208], ["Ga", 0.5, 0.5, 0.2208], ["Ga", 0.6667, 0.8333, 0.2208], ["Ga", 0.5, 0.0, 0.2208], ["Ga", 0.6667, 0.3333, 0.2208], ["Ga", 0.8333, 0.6667, 0.2208], ["Ga", 0.8333, 0.1667, 0.2208], ["N", 0.1667, 0.6667, 0.2344], ["N", 0.3333, 1.0, 0.2344], ["N", 0.1667, 0.1667, 0.2344], ["N", 0.3333, 0.5, 0.2344], ["N", 0.5, 0.8333, 0.2344], ["N", 0.5, 0.3333, 0.2344], ["N", 0.6667, 0.6667, 0.2344], ["N", 0.8333, 1.0, 0.2344], ["N", 0.6667, 0.1667, 0.2344], ["N", 0.8333, 0.5, 0.2344], ["N", 0.0, 0.8333, 0.2344], ["N", 1.0, 0.3333, 0.2344], ["H", 0.3333, 1.0, 0.2561], ["H", 0.1667, 0.1667, 0.2561], ["H", 0.3333, 0.5, 0.2561], ["H", 0.5, 0.8333, 0.2561], ["H", 0.6667, 0.6667, 0.2561], ["H", 0.6667, 0.1667, 0.2561], ["H", 0.8333, 0.5, 0.2561], ["H", 0.0, 0.8333, 0.2561], ["H", 1.0, 0.3333, 0.2561], ["O", 0.6769, 0.239, 0.7226], ["Hf", 0.4884, 0.1346, 0.6584], ["O", 0.8475, 0.1839, 0.6958], ["Hf", 0.4658, 0.7117, 0.8251], ["O", 0.6711, 0.8285, 0.692], ["O", 0.8592, 0.7663, 0.7431], ["O", 0.868, 0.1454, 0.8149], ["O", 0.3968, 0.2897, 0.8083], ["O", 0.1705, 0.349, 0.7442], ["O", 0.4216, 0.1606, 0.9699], ["O", 0.1157, 0.8151, 0.636], ["O", 0.0074, 0.3856, 0.9066], ["O", 0.3819, 0.9412, 0.8787], ["O", 0.8073, 0.6923, 0.9591], ["Hf", 0.7195, 0.0417, 0.7866], ["O", 0.5334, 0.4137, 0.9038], ["O", 0.2085, 0.6825, 0.9144], ["Si", 0.147, 0.9718, 0.6491], ["O", 0.8006, 0.6444, 0.6336], ["Hf", 0.9429, 0.3356, 0.6671], ["O", 0.3595, 0.5288, 0.9057], ["O", 0.0239, 0.8342, 0.7884], ["O", 0.2649, 0.8474, 0.7971], ["O", 0.7865, 0.4684, 0.9106], ["O", 0.5972, 0.1786, 0.9029], ["Si", 0.4942, 0.4373, 0.8256], ["Hf", 0.7805, 0.8951, 0.733], ["O", 0.8176, 0.424, 0.6796], ["O", 0.8513, 0.7155, 0.6842], ["Si", 0.1906, 0.6383, 0.6991], ["O", 0.6573, 0.8183, 0.6365], ["O", 0.6672, 0.003, 0.7359], ["Hf", 0.0924, 0.0063, 0.9182], ["O", 0.3344, 0.0613, 0.9208], ["O", 0.2978, 0.6078, 0.7967], ["O", 0.5609, 0.5892, 0.8093], ["Si", 0.3712, 0.5272, 0.6461], ["O", 0.1818, 0.1945, 0.9027], ["O", 0.045, 0.3098, 0.8551], ["Hf", 0.8391, 0.3461, 0.936], ["O", 0.897, 0.9398, 0.9071], ["O", 0.5403, 0.2931, 0.6853], ["O", 0.7038, 0.3782, 0.9612], ["O", 0.2081, 0.1185, 0.7723], ["O", 0.3052, 0.0968, 0.6367], ["O", 0.5757, 0.0386, 0.6851], ["Si", 0.9822, 0.3963, 0.8715], ["Hf", 0.7691, 0.3825, 0.7623], ["Hf", 0.66, 0.3546, 0.8771], ["O", 0.2249, 0.6284, 0.7314], ["O", 0.9421, 0.3984, 0.7497], ["Hf", 0.5066, 0.8349, 0.6662], ["O", 0.0697, 0.6351, 0.7769], ["O", 0.9916, 0.0048, 0.7167], ["O", 0.6844, 0.1972, 0.7806], ["O", 0.4596, 0.9539, 0.9582], ["O", 0.0855, 0.7785, 0.8401], ["O", 0.1251, 0.4887, 0.6824], ["Hf", 0.0214, 0.8343, 0.7141], ["O", 0.8962, 0.068, 0.7616], ["Si", 0.6842, 0.3677, 0.7031], ["O", 0.3279, 0.7653, 0.6842], ["Si", 0.3509, 0.0178, 0.9525], ["Si", 0.5093, 0.6784, 0.8981], ["O", 0.4835, 0.9641, 0.6357], ["Si", 0.2307, 0.176, 0.8046], ["O", 0.9791, 0.4996, 0.6351], ["O", 0.0636, 0.5578, 0.8617], ["O", 0.5081, 0.4811, 0.9636], ["O", 0.2286, 0.3856, 0.637], ["O", 0.8697, 0.8188, 0.825], ["O", 0.7683, 0.5298, 0.7864], ["Si", 0.1467, 0.8056, 0.7739], ["Hf", 0.7907, 0.8497, 0.9396], ["O", 0.639, 0.6799, 0.917], ["Si", 0.0174, 0.2792, 0.8207], ["Hf", 0.187, 0.5111, 0.9312], ["Hf", 0.1555, 0.6446, 0.8184], ["O", 0.161, 0.965, 0.6823], ["O", 0.164, 0.8635, 0.742], ["Hf", 0.1935, 0.7687, 0.8785], ["O", 0.0379, 0.4235, 0.8066], ["O", 0.8128, 0.1855, 0.9591], ["Hf", 0.3502, 0.3418, 0.885], ["O", 0.1531, 0.0418, 0.8264], ["O", 0.6908, 0.8189, 0.7704], ["O", 0.0298, 0.9993, 0.6355], ["O", 0.3124, 0.7235, 0.8466], ["O", 0.617, 0.4322, 0.8433], ["O", 0.421, 0.2029, 0.8725], ["O", 0.459, 0.6058, 0.6751], ["Si", 0.4359, 0.0891, 0.8922], ["O", 0.1954, 0.9029, 0.9624], ["O", 0.818, 0.3287, 0.8658], ["Si", 0.481, 0.8207, 0.9483], ["Hf", 0.9435, 0.6293, 0.6591], ["O", 0.1809, 0.3789, 0.9605], ["Hf", 0.6748, 0.6869, 0.6632], ["Si", 0.6949, 0.1107, 0.7107], ["O", 0.5073, 0.5176, 0.6332], ["Hf", 0.784, 0.7134, 0.7879], ["O", 0.5794, 0.899, 0.8122], ["O", 0.5034, 0.808, 0.9152], ["O", 0.712, 0.4728, 0.7282], ["Si", 0.0363, 0.8746, 0.823], ["O", 0.8815, 0.2075, 0.6351], ["O", 0.1399, 0.2562, 0.8066], ["Hf", 0.6533, 0.5091, 0.9371], ["O", 0.0671, 0.6831, 0.6945], ["O", 0.3656, 0.6641, 0.6333], ["O", 0.3751, 0.431, 0.8479], ["O", 0.5406, 0.7078, 0.8657], ["Hf", 0.1396, 0.4932, 0.7627], ["O", 0.3532, 0.6787, 0.9617], ["O", 0.9822, 0.9827, 0.959], ["O", 0.0045, 0.4908, 0.958], ["Hf", 0.0859, 0.1518, 0.7477], ["O", 0.1, 0.8655, 0.8964], ["O", 0.6139, 0.2628, 0.6321], ["O", 0.6322, 0.857, 0.9633]]}, "definitions": "The barrier for holes is the channel's valence edge less the insulator's, and that for electrons is the insulator's conduction edge less the channel's. By our own rule, the glass's valence edge passes over one filled level for every 20 anions, which in oxides usually puts it 0.2 to 0.7 eV under the highest, and with nitrogen can put it further. Its conduction edge passes over up to as many empty levels that are spread over fewer than ten atoms.", "run_times": ["r²SCAN and HSE06 on the channel's crystal (4 atoms): 11 s on 16 vCPUs (Intel Xeon).", "melt, quench and vibrations of the glass with PET-MAD, 6 runs (105 atoms): 1,187 to 1,259 s each on 4 vCPUs (Intel Xeon).", "r²SCAN relaxation of the glass in the DFT code, 6 runs (105 atoms): 178 to 429 s each on 16 vCPUs (AMD EPYC, Intel Xeon).", "levels of the glass in the DFT code, once with HSE06 and twice with dielectric-dependent PBE0, 6 runs (105 atoms): 356 to 573 s each on 16 vCPUs (AMD EPYC, Intel Xeon).", "melt and quench of the insulator on the channel with PET-MAD, 10 runs (288 atoms): 1,500 to 2,247 s each on 16 vCPUs (AMD EPYC).", "r²SCAN relaxation of the stack in the DFT code, 10 runs (378 atoms): 423 to 1,807 s each on 16 vCPUs (AMD EPYC, Intel Xeon)."]}